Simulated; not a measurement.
{"formula": "BeAl2O4", "space_group": "Pnma", "property": "the electronic and static permittivities, Born charges and optical vibrations at Γ", "method": {"name": "the dielectric response, starting from the crystal as relaxed in RPBE", "program": "our DFT code", "run_in": "RPBE", "as_run": ["Our DFT code calculated the response to a field and the vibrations at Γ by perturbation theory in RPBE, for the relaxed crystal."], "by_quantity": ["birefringence: RPBE, of the electrons alone, at long wavelengths; in size", "refractive index: RPBE, of the electrons alone, at long wavelengths"], "in_general": "Perturbation theory gives the electronic permittivity and, except in most magnets, the Born charges. Where it can't take the ground state's functional, another stands in. Harmonic vibrations give the ions' part. Against measurements, r²SCAN's electronic permittivity was typically 5% off (HSE06's 2%), at worst 31% high or 66% low, and the top frequency 3%. Across 120 crystals, r²SCAN's static permittivity was typically 4% off below 20, and 21% above. Our DFT code gives the electrons' response and force constants. A repeat uses VASP. Our own scripts take slopes where runs give only forces or Berry phases, impose symmetry and sum rules, find the modes, and apply Gonze and Lee's formulas."}, "notes": ["Our DFT code calculated the response to a field and the vibrations at Γ by perturbation theory in RPBE, for the relaxed crystal."], "values": {"electronic_permittivity": 3.19, "static_permittivity": 10.0, "refractive_index": 1.785, "birefringence": 0.01, "lowest_optical_vibration_at_Γ_in_cm⁻¹": 144, "highest_vibration_at_Γ_without_the_longitudinal_shift_in_cm⁻¹": 908, "highest_vibration_at_Γ_with_the_longitudinal_shift_in_cm⁻¹": 1029}, "structure": {"cell": {"a": 9.577, "b": 5.571, "c": 4.496}, "sites": [["Be", "4c", 0.0923, 0.25, 0.4327], ["Al", "4a", 0, 0, 0], ["Al", "4c", 0.2728, 0.25, 0.995], ["O", "4c", 0.0905, 0.25, 0.7868], ["O", "4c", 0.4335, 0.25, 0.241], ["O", "8d", 0.1628, 0.0163, 0.2578]], "relaxed_in": "RPBE", "starting_structure": "a measured one from the Crystallography Open Database"}, "notes_on_the_results": {"notes": ["Electronic permittivity ε∞, with the ions held: 3.18 along a, 3.20 along b and 3.17 along c, with a mean of 3.19. Well below the gap and above the vibrations, the mean gives a refractive index of 1.785, and the birefringence is 0.010.", "Born charges in e, as means over directions: Be +1.77 (principal values +1.61, +1.71 and +2.00), Al1 +2.87 (principal values +2.68, +2.71 and +3.20), Al2 +3.09, O1 −1.93 (principal values −2.22, −1.79 and −1.79), O2 −1.93 (principal values −2.25, −1.81 and −1.75), O3 −1.93 (principal values −2.25, −1.81 and −1.73).", "Static permittivity, with the ions free and the cell held: 10.4 along a, 10.3 along b and 9.22 along c, with a mean of 9.97. Of the 6.79 that the ions add to the mean, 0.92 comes from the vibration at 456 cm⁻¹ (kinetic energy 65% Al, 23% O and 12% Be), 0.86 from that at 489 cm⁻¹ (57% O and 39% Al) and 0.79 from that at 395 cm⁻¹ (58% Al, 27% O and 15% Be). The lowest vibration that adds 0.1 or more is at 326 cm⁻¹ (82% Al and 17% O), and adds 0.29. The polar vibrations' mean frequency, weighted by what each adds and taken over inverse squares, is 435 cm⁻¹.", "Optical vibrations at Γ, without the longitudinal shift, run from 144 to 908 cm⁻¹, and number 81. The lowest one's kinetic energy is 48% Al and 45% O, and the highest one's 79% Be and 15% O. With the field that a long polar wave brings, the highest frequency in any direction is 1029 cm⁻¹, and that vibration's kinetic energy is 60% Be and 34% O."]}, "run_times": {"this_calculation": ["Our DFT code, RPBE DFPT Γ-point phonons, permittivity and Born charges with their ground state (28 atoms, 40 k-points, 48-point k-mesh for the field's response in a reduced basis): 1.9 min on 16 vCPUs (Intel Xeon)."]}}